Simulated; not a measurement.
{"formula": "RbAgPuCl5", "space_group": "C2/c", "property": "orbital make-up of the electronic states", "method": {"name": "r²SCAN+U (U = 1 eV on Pu), with Löwdin's projections of the states", "program": "dft", "known_error": "We haven't tested it with a U on an f shell, and without a U another choice of orbitals often changes a share by 10 to 60% of itself, and typically moves a centre by 0.1 eV, or by 0.3 for an early metal's d and 0.7 for a metal's p."}, "notes": ["The DFT code projects the states on free atoms' orbitals, made orthogonal by Löwdin's method, and our own script averages over energy, so counts and shares are approximate.", "A shell's centre is the mean energy of the middle 80% of its filled states, over all its element's atoms, and its marks are the means around their 10% and 90% points. Its count includes its share of the bonds, so a formally empty shell has one too.", "Energies are from the valence-band top, and states are counted down to −12 eV, or −17 for Rb 4p, Pu 6d and Cl 3p. A shell may have gaps between its marks, so its centre is a mean and needn't be a level. Weight in a distant band can pull a mark far out, and the centre too.", "The U lowers the filled states of the shell that it acts on and raises the empty ones, so these figures depend on its size.", "In reality the 5f states of Pu are much changed by spin–orbit coupling and by correlation, which are left out, so their figures are only a rough guide.", "The shares of the highest filled and the lowest empty state are means over any states that are degenerate with them. Those within 0.3 eV can differ, since a flatter band nearby can outweigh that state.", "The rest of the states lies in shells that aren't named, such as most elements' outer s, or in no orbital, as between the atoms. Most metals' empty p shells aren't projected on, so their neighbours' counts and shares take in part of that weight.", "The d shell of Pu is wide enough to take in part of the neighbours' states, so its weight in the filled states can be too high.", "These states are calculated without spin–orbit coupling, which would split Rb 4p.", "The remaining notes are on the crystal's structure and ground state.", "With spin–orbit coupling a gap in r²SCAN+U is usually too narrow, so it needn't be nearer the real one than the gap without.", "r²SCAN+U can choose the wrong magnetic order, or give one to a crystal that really has none."], "caution": "The crystal's structure or ground state is in some doubt; see the notes after the results.", "values": {"filled_shells": {"Rb 4p": {"electrons_per_atom": 6.0, "centre_eV": -10.03, "lower_mark_eV": -10.1, "upper_mark_eV": -10.0}, "Ag 4d": {"electrons_per_atom": 9.9, "centre_eV": -1.99, "lower_mark_eV": -3.7, "upper_mark_eV": -0.9}, "Pu 6d": {"electrons_per_atom": 1.8, "centre_eV": null, "lower_mark_eV": null, "upper_mark_eV": -2.2}, "Pu 5f": {"electrons_per_atom": 5.2, "centre_eV": -0.56, "lower_mark_eV": -2.2, "upper_mark_eV": 0.0}, "Cl 3p": {"electrons_per_atom": 5.5, "centre_eV": -2.83, "lower_mark_eV": -3.9, "upper_mark_eV": -1.4}}, "shares_within_0.3_eV_of_the_valence_band_top_percent": {"Pu 5f": 89, "Cl 3p": 8, "Ag 4d": 2, "the rest": 1}, "shares_within_0.3_eV_of_the_conduction_band_bottom_percent": {"Pu 5f": 92, "Cl 3p": 6, "the rest": 2}, "shares_of_the_highest_filled_state_percent": {"Pu 5f": 96, "Cl 3p": 3, "the rest": 1}, "shares_of_the_lowest_empty_state_percent": {"Pu 5f": 94, "Cl 3p": 4, "the rest": 2}, "other_spins_edge_below_the_valence_band_top_eV": 0.66, "other_spins_edge_above_the_conduction_band_bottom_eV": 1.56, "top_and_bottom_have_opposite_spins": false}, "structure": {"cell": {"a": 8.907, "b": 12.368, "c": 10.256, "beta": 111.14}, "sites": [["Rb", "4e", 0, 0.3499, 0.25], ["Ag", "4e", 0, 0.6862, 0.25], ["Pu", "4a", 0, 0, 0], ["Cl", "4e", 0, 0.0828, 0.25], ["Cl", "8f", 0.1132, 0.1999, 0.5973], ["Cl", "8f", 0.1899, 0.4387, 0.9447]], "relaxed_in": "r²SCAN+U (U = 1 eV on Pu)", "starting_structure": "a calculated one from the Alexandria database"}, "ground_state": {"method": "r²SCAN+U", "program": "dft", "energy_above_hull_meV_per_atom": 45, "magnetic_order": "ferromagnetic", "kind_of_order_is_decided_in_this_method": false}, "notes_on_the_results": {"notes": ["Part of Pu 6d lies far down, among the s bands, which pull its lower mark down to −15.0 eV, and can pull its centre too, which comes out at −5.87 eV, so neither is given as a value.", "The highest energy at which Rb 4p holds most of the states is −9.95 eV, and the next band begins 5.30 eV above that.", "The remaining notes are on the crystal's structure and ground state.", "The ground state's moments on plutonium are the spins alone, without the orbital moments that spin–orbit coupling brings. The real moments on plutonium, and their order, may be quite different, or they may vanish.", "The magnetic order is undecided, since the lowest states are too close to rank with confidence.", "The electrons with a U may settle in several states, and this is the lowest that a search found in this cell."]}, "run_times": {"this_property": ["r²SCAN+U single point with density of states (16 atoms, 48 k-points, 384-point k-mesh for the density of states, spin-polarised): 2.0 min on 16 vCPUs (Intel Xeon)."]}}